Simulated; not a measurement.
{"formula": "Na3Np2VN6", "space_group": "C2/m", "property": "effective masses", "method": {"name": "r²SCAN without spin–orbit coupling or phonons, as the bare bands' conductivity masses, averaged over each edge's carriers at 300 K", "program": "The DFT code and BoltzTraP2 26.3.1", "known_error": "Our tests don't cover masses that fail their checks, or that are from a gap under 0.1 eV."}, "notes": ["Carrier masses, by BoltzTraP2 on the DFT code's bands in r²SCAN without spin–orbit coupling, whose gap is 0.09 eV. They are averaged over the carriers in all of a band edge's valleys at 300 K, with one relaxation time. Below, k is in the reciprocal axes of the conventional cell. The figures in these notes are only a guide, and aren't given as values.", "In reality an actinide's 5f bands are much changed by spin–orbit coupling and by correlation, which are left out, so the figures for any edge that is made of them are only a rough guide.", "The remaining notes are on the crystal's structure and ground state.", "A partly filled 5f shell has several states in r²SCAN, and a calculation can end in one that is up to 0.1 eV per atom above the lowest, with another gap and another ranking of the magnetic orders. In our tests, r²SCAN's volumes for metals with moments on uranium, plutonium or americium ran from 6% too small to 15% too large.", "The ground state's moments on neptunium are the spins alone, without the orbital moments that spin–orbit coupling brings. The real moments on neptunium, and their order, may be quite different, and in many such metals they vanish.", "r²SCAN puts the filled 5f levels of neptunium too high and the empty ones too low, so the real gap may be much wider than r²SCAN's.", "The ground state's two gaps alone don't show whether spin–orbit coupling has inverted the bands.", "r²SCAN can choose the wrong magnetic order, or give one to a crystal that really has none."], "caution": "Some of these results are doubtful; see the notes after them.", "values": {"electron_mass_mₑ": null, "hole_mass_mₑ": null}, "structure": {"cell": {"a": 5.699, "b": 9.882, "c": 5.912, "beta": 108.52}, "sites": [["Na", "2a", 0, 0, 0], ["Na", "4g", 0, 0.3406, 0], ["Np", "4h", 0, 0.1668, 0.5], ["V", "2d", 0, 0.5, 0.5], ["N", "4i", 0.2339, 0, 0.6873], ["N", "8j", 0.226, 0.3361, 0.6874]], "relaxed_in": "r²SCAN", "starting_structure": "a calculated one from the Alexandria database"}, "ground_state": {"method": "r²SCAN", "program": "dft", "energy_above_hull_meV_per_atom": 75, "magnetic_order": "ferromagnetic", "kind_of_order_is_decided_in_this_method": false}, "notes_on_the_results": {"notes": ["Electrons, whose edge lies at Γ: 1.39 mₑ at 5° from a, 1.40 along b and 27.3 at 5° from the normal to the ab plane, with a harmonic mean of 2.04. Their density-of-states mass, that of one band with both spins which would hold as many carriers as all their valleys do, is 2.39 mₑ. At the edge's own wavevector, the next band of its spin lies 0.67 eV higher. Among the states within 0.1 eV of the edge, that vertical distance falls to about 0.38 eV. The other spin's edge lies about 0.59 eV higher.", "Holes, whose edge lies at a point near k = (0.31, 0, 0.12): 0.95 mₑ along a, 1.31 along b and 12.8 normal to the ab plane, with a harmonic mean of 1.59. Their density-of-states mass, that of one band with both spins which would hold as many carriers as all their valleys do, is 3.76 mₑ. At the edge's own wavevector, the next band of its spin lies 0.22 eV lower. Among the states within 0.1 eV of the edge, that vertical distance falls to about 0.12 eV. The other spin's edge lies about 1.03 eV lower.", "With a gap under 0.1 eV the masses are unsure, since a slight error in the levels could close it, or change a light mass greatly.", "The remaining notes are on the crystal's structure and ground state.", "The magnetic order is undecided, since the lowest states are too close to rank with confidence.", "The gap depends on the order: in r²SCAN and on the same k-points, another state, with opposed spins and no net moment, has a gap of 0.44 eV."]}, "run_times": {"this_property": ["r²SCAN single point with band energies, 6 runs (12 atoms, 720 k-points, spin-polarised): from 53 s (bands at 320 k-points) to 3.4 min (bands at 291 k-points) on 16 vCPUs, summing to 13 min.", "BoltzTraP2, band interpolation and Boltzmann transport (12 atoms, 5 bands, 630 irreducible k-points): 8 s on 4 vCPUs (AMD EPYC).", "Together these used 3.5 vCPU-hours."]}}